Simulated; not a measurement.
{"property": "binding energies and charge levels of a defect pair", "host": "fluorite CaF₂", "formula": "CaF2", "space_group": "Fm-3m", "defect": "a vacancy of F next to a vacancy of F", "symbol": "v_F–v_F", "method": "The defects' values and the gaps are calculated by DFT, and not measured. The main ones are the hybrid HSE06's, with PBE0's and r²SCAN's beside them where those were obtained. The program is the DFT code, a plane-wave PAW code, at 420 eV, with one mean-value k-point in each supercell. In every functional the cell is held at r²SCAN's lattice, and the host's sites and the distances between them are r²SCAN's. At each charge r²SCAN relaxed many starts in the small cell (sites, bonds made or broken, spins and random moves), and the best of those in the main cell. HSE06 then relaxed the best few at the charges that might be stable, with further starts where a carrier might settle on one atom. PBE0, whose gap is wider, relaxed HSE06's lowest states again. Charged cells have Kumagai and Oba's correction (Phys. Rev. B 89, 195205), by our own code, with the static permittivity. Band edges are the perfect crystal's in the same functional, a hybrid's from a coarse mesh plus r²SCAN's change to a fine one, and they aren't shifted to the measured gap. As a check of the size, r²SCAN's lowest structures were relaxed again in the large cell. There is no spin–orbit coupling, dispersion term or vibrational energy. Each run's spin is collinear and fixed. Open shells with no net spin were tried only on dangling bonds in a covalent crystal, or where some moments had turned over by themselves. Holes on separate anions were mostly tried only with parallel spins, so their net spin is undecided.", "known_error": "Against 60 measured levels of pairs, most of them in Si and none a deep one in an oxide, this method's HSE06 missed by 0.09 eV on average and by at most 0.42, so close levels or spins may be in the wrong order, and 14 of the 60 came out metastable or at or beyond a band's edge. Against 18 measured binding energies HSE06 missed by 0.21 eV on average and by at most 0.74, nearly always binding too strongly. Other functionals' values weren't checked against measurements. Levels in wide-gap oxides and nitrides are probably less sure, since they move with the share of exact exchange. The large cell moved about 95% of r²SCAN's levels and bindings by 0.09 eV or less, though it tends to move a layered host's further. Searching 61 defects again, with three times the random moves, found a lower state in HSE06 for 5 of them, by 0.2 to 0.5 eV, and at 7 of 183 stable charges.", "definitions": "The two parts are nearest neighbours of their kinds of site, and an interstitial lies beside its partner or on an atom beside it. A binding energy is the separate parts' energy less the pair's, so it's positive where they attract. At a fixed charge the parts share it in the cheapest way that their counted states allow, which may leave a hole (h⁺) or an electron (e⁻) to the crystal. At a given Fermi level each has its own stable charge, and electrons come and go at that level. A neutral defect is the lowest of its neutral state and its charged ones with their carriers given to the crystal, at the band's edge or self-trapped. Each charge has the lowest sites, shape and spin that were found for it, so a level may join states on unlike sites. Levels are thermodynamic. Stable charges, structures and unlabelled values are HSE06's. A level at or just beyond an edge is of a localised state, and may lie inside the real gap, above all where HSE06's is too narrow. Another functional's values are for the same charges, from its own valence band, and may lie outside its own gap. They're left out where no such state was obtained in it, or its lowest isn't counted. A state isn't counted if a carrier has over 30% of its weight spread on the far half of the atoms, so shallow, hydrogen-like levels are missing, and such a donor or acceptor shows as charged across the gap. Nor is one in which the host breaks down at an extreme charge, by joining its anions with more holes than the parts bring or by further atoms leaving their sites, though most that have a milder charge's shape do count, as do most pairs with v_O at +2. Such states weren't searched in full. A state's energy is its cell's less the perfect cell's, with its electrons exchanged at the valence band's top and no reservoir for its atoms. Its nearest atoms are in Å from its middle. An atom's moment is the spin in its share of the cell, which can be a neighbour's dangling bond's. A small v is a vacancy.", "band_gap_eV": {"HSE06": 9.45, "PBE0": 10.22, "r2SCAN": 8.03}, "binding_energies": {"at_fixed_charge": [{"reaction": "v_F(+1) + v_F(+1) → v_F–v_F(+2)", "binding_eV": {"HSE06": -0.88, "PBE0": -0.88, "r2SCAN": -0.89, "r2SCAN_in_the_large_cell": -0.88}}, {"reaction": "v_F(0) + v_F(+1) → v_F–v_F(+1)", "binding_eV": {"HSE06": 0.25, "PBE0": 0.25, "r2SCAN": 0.28, "r2SCAN_in_the_large_cell": 0.3}}, {"reaction": "v_F(0) + v_F(0) → v_F–v_F(0)", "binding_eV": {"HSE06": 0.42, "PBE0": 0.41, "r2SCAN": 0.34, "r2SCAN_in_the_large_cell": 0.34}}, {"reaction": "v_F(-1) + v_F(0) → v_F–v_F(-1)", "binding_eV": {"HSE06": 0.44, "PBE0": 0.44, "r2SCAN": 0.44, "r2SCAN_in_the_large_cell": 0.44}}], "by_fermi_level_in_HSE06": [{"fermi_level": "the host's own trapped hole's", "reaction": "v_F(+1) + v_F(+1) → v_F–v_F(+2)", "binding_eV": {"HSE06": -0.88}}, {"fermi_level": "mid-gap", "reaction": "v_F(+1) + v_F(+1) → v_F–v_F(+2)", "binding_eV": {"HSE06": -0.88}}, {"fermi_level": "the conduction band's bottom", "reaction": "v_F(-1) + v_F(-1) → v_F–v_F(-1) + e⁻", "binding_eV": {"HSE06": -0.46}}], "between_neutral_defects_in_HSE06": {"binding_eV": {"HSE06": 0.42}, "with_their_carriers_in_the_crystal": []}, "further_apart_in_r2SCAN": {"charge": 2, "about": "Some pairings beyond nearest neighbours, on the nearest pair's kinds of site, each relaxed once at its spin, with no search. A negative energy means that it's bound more strongly.", "pairings": [{"sites_apart_Å": 3.85, "energy_above_the_nearest_pair_eV": {"r2SCAN": -0.33}}, {"sites_apart_Å": 4.71, "energy_above_the_nearest_pair_eV": {"r2SCAN": -0.44}}, {"sites_apart_Å": 4.71, "energy_above_the_nearest_pair_eV": {"r2SCAN": -0.34}}, {"sites_apart_Å": 4.71, "energy_above_the_nearest_pair_eV": {"r2SCAN": -0.33}}]}}, "stable_charges_in_HSE06": [2, 1, 0, -1], "charge_transition_levels": [{"transition": "(+2/+1)", "above_valence_band_eV": {"HSE06": 6.53, "PBE0": 6.92, "r2SCAN": 5.29, "r2SCAN_in_the_large_cell": 5.27}, "below_conduction_band_in_HSE06_eV": 2.92}, {"transition": "(+1/0)", "above_valence_band_eV": {"HSE06": 7.49, "PBE0": 7.89, "r2SCAN": 6.41, "r2SCAN_in_the_large_cell": 6.42}, "below_conduction_band_in_HSE06_eV": 1.96}, {"transition": "(0/-1)", "above_valence_band_eV": {"HSE06": 8.54, "PBE0": 8.94, "r2SCAN": 7.39, "r2SCAN_in_the_large_cell": 7.39}, "below_conduction_band_in_HSE06_eV": 0.92}], "levels_at_or_just_beyond_an_edge_in_HSE06": [{"transition": "(-1/-2)", "above_valence_band_eV": {"HSE06": 9.58, "PBE0": 9.98, "r2SCAN": 8.52, "r2SCAN_in_the_large_cell": 8.52}, "below_conduction_band_in_HSE06_eV": -0.12, "below_conduction_band_in_PBE0_eV": 0.23}], "parts_alone": {"v_F": {"stable_charges_in_HSE06": [1, 0, -1], "charge_transition_levels": [{"transition": "(+1/0)", "above_valence_band_eV": {"HSE06": 7.66, "PBE0": 8.06, "r2SCAN": 6.46, "r2SCAN_in_the_large_cell": 6.45}, "below_conduction_band_in_HSE06_eV": 1.79}, {"transition": "(0/-1)", "above_valence_band_eV": {"HSE06": 8.55, "PBE0": 8.96, "r2SCAN": 7.5, "r2SCAN_in_the_large_cell": 7.5}, "below_conduction_band_in_HSE06_eV": 0.9}]}}, "states": [{"method": "HSE06", "charge": 2, "stable_for_fermi_levels_eV": [0.0, 6.53], "net_spin_μB": 0, "structure": "A 4-fold site of F is empty. A 4-fold site of F is empty. The two empty sites are 2.72 Å apart.", "energy_eV": {"HSE06": 1609.757}, "of_which_Kumagai_Oba_correction_eV": 0.653, "nearest_atoms": ["F -0.02 1.37 -2.44", "F -0.01 -1.36 -2.45", "F 0.02 -1.37 2.45", "F 0.01 1.36 2.45", "F 2.45 1.39 0.04", "F 2.45 -1.36 0.03", "F -2.45 1.36 -0.03", "F -2.45 -1.39 -0.04", "F -0.01 3.83 0.00", "F 0.01 -3.84 0.00", "Ca -1.46 2.84 1.45", "Ca 1.46 -2.84 -1.45", "Ca 1.45 2.86 -1.45", "Ca -1.45 -2.86 1.45", "Ca -1.57 0.00 -1.58", "Ca 1.57 0.00 1.58"]}, {"method": "HSE06", "charge": 1, "stable_for_fermi_levels_eV": [6.53, 7.49], "net_spin_μB": 1, "structure": "A 4-fold site of F is empty. A 4-fold site of F is empty. The two empty sites are 2.72 Å apart. Its largest moments, in μB, are 0.24 on Ca and 0.24 on Ca.", "energy_eV": {"HSE06": 1616.288}, "of_which_Kumagai_Oba_correction_eV": 0.124, "nearest_atoms": ["Ca 1.43 -2.77 1.43", "Ca -1.43 2.77 -1.43", "Ca -1.46 0.00 1.46", "Ca 1.46 0.00 -1.46", "Ca -1.44 -2.78 -1.44", "Ca 1.44 2.78 1.44", "F 0.00 3.85 0.00", "F 0.00 -3.85 0.00", "F 2.61 1.40 -0.02", "F -2.61 -1.40 0.02", "F -2.61 1.38 0.02", "F -0.02 1.39 2.61", "F 2.61 -1.37 -0.02", "F 0.02 1.38 -2.61", "F 0.02 -1.39 -2.62", "F -0.02 -1.38 2.62"]}, {"method": "HSE06", "charge": 0, "stable_for_fermi_levels_eV": [7.49, 8.54], "net_spin_μB": 0, "structure": "A 4-fold site of F is empty. A 4-fold site of F is empty. The two empty sites are 2.72 Å apart.", "energy_eV": {"HSE06": 1623.777}, "of_which_Kumagai_Oba_correction_eV": 0, "nearest_atoms": ["Ca 2.70 1.39 -1.39", "Ca 2.70 -1.39 1.39", "Ca -2.70 1.39 -1.39", "Ca -2.70 -1.39 1.39", "Ca 0.00 1.42 1.42", "Ca 0.00 -1.42 -1.42", "F -3.95 0.00 0.00", "F 3.95 0.00 0.00", "F -1.38 0.03 2.71", "F -1.38 2.71 0.03", "F 1.38 -2.72 -0.03", "F 1.38 -0.03 -2.72", "F -1.38 -0.03 -2.72", "F -1.38 -2.72 -0.03", "F 1.38 2.72 0.03", "F 1.38 0.03 2.72"]}, {"method": "HSE06", "charge": -1, "stable_for_fermi_levels_eV": [8.54, 9.45], "net_spin_μB": 1, "structure": "A 4-fold site of F is empty. A 4-fold site of F is empty. The two empty sites are 2.72 Å apart. Its largest moments, in μB, are 0.14 on Ca, 0.14 on Ca, 0.14 on Ca and 0.14 on Ca.", "energy_eV": {"HSE06": 1632.313}, "of_which_Kumagai_Oba_correction_eV": 0.319, "nearest_atoms": ["Ca -1.33 1.33 -2.67", "Ca 1.33 -1.33 2.67", "Ca -1.33 1.33 2.68", "Ca 1.33 -1.33 -2.68", "Ca 1.35 1.34 0.00", "Ca -1.35 -1.35 0.00", "F 0.00 0.00 -4.14", "F 0.00 0.00 4.14", "F -0.01 -2.78 -1.37", "F 0.01 2.78 1.37", "F 0.01 2.78 -1.37", "F -0.01 -2.78 1.37", "F 2.78 0.01 1.36", "F -2.78 -0.01 -1.36", "F 2.79 0.01 -1.37", "F -2.79 0.00 1.37"]}, {"method": "HSE06", "charge": -2, "stable_for_fermi_levels_eV": null, "net_spin_μB": 0, "structure": "A 4-fold site of F is empty. A 4-fold site of F is empty. The two empty sites are 2.72 Å apart.", "energy_eV": {"HSE06": 1641.889}, "of_which_Kumagai_Oba_correction_eV": 1.088}, {"method": "HSE06", "charge": -3, "stable_for_fermi_levels_eV": null, "net_spin_μB": 1, "structure": "A 4-fold site of F is empty. A 4-fold site of F is empty. The two empty sites are 2.72 Å apart. Its largest moments, in μB, are 0.23 on Ca.", "energy_eV": {"HSE06": 1652.276}, "of_which_Kumagai_Oba_correction_eV": 2.164}], "search": {"charges_tried": [-4, -3, -2, -1, 0, 1, 2], "r2SCAN_relaxations_in_the_small_cell": 304, "r2SCAN_relaxations_in_the_main_cell": 26, "HSE06_relaxations": 12}, "host_crystal": {"lattice": "relaxed in r²SCAN", "primitive_cell_Å": ["2.7193 -2.7193 0.0000", "-2.7193 0.0000 -2.7193", "2.7193 2.7193 0.0000"], "atoms_Å": ["Ca 0.0000 0.0000 0.0000", "F 1.3596 -1.3596 -1.3596", "F 1.3596 1.3596 -1.3596"], "static_permittivity_in_r2SCAN_xx_yy_zz": [7.2, 7.2, 7.2], "supercells": {"small": {"atoms": 72, "nearest_image_Å": 10.2}, "main": {"atoms": 120, "nearest_image_Å": 12.8, "matrix": [[-4, -3, -1], [-2, 2, 1], [-2, -3, -4]], "k_point": [0.23, -0.23, 0.25]}, "large": {"atoms": 240, "nearest_image_Å": 16.3}}}, "notes_on_the_results": {"notes_with_values_in_HSE06_unless_they_name_another_method": ["In HSE06 the host traps a hole by itself, 0.40 eV from the band's edge, so a further one that a defect holds no more than 0.05 eV deeper isn't counted."]}, "run_times": ["search of many r²SCAN relaxations, four at a time, in the small cell, 9 runs (70 to 71 atoms): 490 to 1,537 s each on 16 vCPUs (AMD EPYC).", "r²SCAN relaxation, in the main cell, 33 runs: 26 to 186 s each on 8 vCPUs (AMD EPYC, Intel Xeon).", "HSE06 band edges, in the primitive cell (3 atoms): 7 s on 32 vCPUs (AMD EPYC).", "r²SCAN band edges, in the primitive cell, 2 runs (3 atoms): 5 to 17 s each on 32 vCPUs (AMD EPYC).", "HSE06 relaxation, in the main cell, 13 runs: 5 to 12 s each on one H100.", "r²SCAN relaxation, in the large cell, 6 runs: 4 to 7 s each on one H100.", "PBE0 relaxation, in the main cell, 6 runs: 5 to 7 s each on one H100.", "PBE0 band edges, in the primitive cell (3 atoms): 6 s on 32 vCPUs (AMD EPYC)."]}